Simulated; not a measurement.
{"formula": "Ni9Cu2Ga", "space_group": "P4/mmm", "property": "magnetocrystalline anisotropy and orbital moments", "method": {"name": "r²SCAN with spin–orbit coupling, in the projected form, by second variation, summed by tetrahedra, without the spins' canting", "program": "dft", "known_error": "On 20 ferromagnetic metals in our tests, given their measured structures and orders, it had the measured easy direction for 16 and the anisotropy constant within a factor of two for 10, but another order can reverse its sign. r²SCAN has no unique form for spins that can tilt. On 60 random magnets with small cells, in the DFT code but with smearing, older PAW data and coarser k-meshes, the spin–orbit part in its multicollinear form, which we trust less, differed from the projected form's by a median of 21%, and had the other sign for 6."}, "notes": ["The anisotropy field is 2K/M, the magnetic hardness is √(K/μ₀M²), and the bound on the energy product is for a coercivity as large as that field.", "The anisotropy is for 0 K, and includes the dipolar energy. We haven't tested the orbital moments against measurements.", "An element's sites are numbered as they come in the structure.", "The remaining notes are on the crystal's structure and ground state.", "r²SCAN can give a metal moments that are too large, or that the real one lacks, and can choose the wrong order."], "structure": {"cell": {"a": 3.514, "c": 10.516}, "sites": [["Ni", "1a", 0, 0, 0], ["Ni", "2e", 0, 0.5, 0.5], ["Ni", "2g", 0, 0, 0.3344], ["Ni", "4i", 0, 0.5, 0.1691], ["Cu", "2h", 0.5, 0.5, 0.3351], ["Ga", "1c", 0.5, 0.5, 0]], "relaxed_in": "r²SCAN", "starting_structure": "a calculated one from the Alexandria database"}, "values": {"anisotropy_constant_MJ_per_m3": 0.23, "anisotropy_energy_meV_per_magnetic_atom": 0.02, "easy_axis": "c", "direction_is_clear_of_the_k_point_error": true, "anisotropy_field_T": 1.4, "magnetic_hardness_parameter": 1.33, "bound_on_the_energy_product_kJ_per_m3": 32, "spin_magnetisation_T": 0.4, "orbital_moments_μB": {"spins along c": {"Ni1": 0.024, "Ni2": 0.043, "Ni3": 0.052, "Ni4": 0.03, "Cu": 0.004}, "spins along a": {"Ni1": 0.024, "Ni2": 0.047, "Ni3": 0.041, "Ni4": 0.031, "Cu": 0.004}}}, "ground_state": {"method": "r²SCAN", "program": "dft", "energy_above_hull_meV_per_atom": 42, "magnetic_order": "ferromagnetic"}, "notes_on_the_results": {"notes": ["Spin–orbit coupling is added to the collinear state by second variation. In r²SCAN the spin moments within atomic spheres are Ni1 0.44, Ni2 0.63, Ni3 0.61, Ni4 0.50, Cu 0.03 μB.", "The easy axis is c. Spins at right angles to it, along a, cost 0.0205 meV per magnetic atom more, so K = 0.227 MJ/m³, to within about 0.035 from the k-points and how they are summed.", "In meV per magnetic atom, the energy along a less that along c is made of +0.0190 from spin–orbit coupling in second variation with smearing, +0.0015 from removing the smearing and −0.0001 from the dipolar fields between the atoms (without a sample's shape). Half the change in each element's spin–orbit energy is Ni +0.0201, Cu −0.0019, Ga −0.0001. That splits what two elements cause together equally between them, and would add up to the first part if second order were exact.", "Orbital moments are means over a site's atoms, projected on orthogonalised (Löwdin) atomic orbitals, in second variation, and positive where parallel to the atom's spin.", "The dipolar part is summed over the spin density of the run without spin–orbit coupling. It leaves out each atom's field on itself, taking an atom to be all the points that lie nearest to it.", "In its projected form, r²SCAN sees the spin density only along the direction that is being tested, so a tilt of the spins away from that direction has no exchange field. Symmetry lets the spins cant when they lie along some of these directions. The projected form leaves out the energy of that canting, which can exceed the whole anisotropy, and reverse its sign.", "The finest k-mesh has 2,304 points. The directions' energies are summed on it by tetrahedra, which have no smearing but converge more slowly with the k-mesh. The density, the spin and orbital moments and the elements' shares have a Gaussian smearing of 0.1 eV. The PAW data and the cutoff, of 528 eV, are the defaults of the DFT code."]}, "run_times": {"this_property": ["r²SCAN single point (12 atoms, 288 k-points, spin-polarised): 29 s on 4 vCPUs (Intel Xeon).", "NumPy and SciPy, dipolar sum over the spin density: 6 s on 4 vCPUs (Intel Xeon).", "r²SCAN single point with force-theorem magnetic anisotropy, continued from the converged state (12 atoms, 288 k-points, 2,304-point k-mesh for the non-self-consistent bands, spin-polarised): 5.2 min on 4 vCPUs (Intel Xeon).", "Together these used 23 vCPU-minutes."]}}